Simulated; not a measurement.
{"formula": "LaSnF5", "space_group": "C2/c", "property": "elastic stiffness", "method": {"name": "r²SCAN, from the stresses under small strains with the atoms relaxed, at 0 K", "program": "dft", "known_error": "In our tests of r²SCAN on semiconductors and insulators without moments, the bulk modulus was typically 6% from the measured one (167 crystals), and the shear modulus 4%, mostly too high (57)."}, "notes": ["The values leave out spin–orbit coupling.", "The remaining notes are on the crystal's structure and ground state.", "The gap of a halide in r²SCAN is typically 25 to 35% too narrow, by our tests."], "caution": "Some of these results are doubtful; see the notes after them.", "values": {"bulk_modulus_GPa": null, "shear_modulus_GPa": null, "young_modulus_GPa": null, "poisson_ratio": null, "elastically_stable": null, "elastic_constants_GPa": null, "density_g_per_cm3": 3.93}, "structure": {"cell": {"a": 9.171, "b": 7.633, "c": 9.032, "beta": 109.49}, "sites": [["La", "4a", 0, 0, 0], ["Sn", "4e", 0, 0.4842, 0.25], ["F", "4e", 0, 0.9281, 0.25], ["F", "8f", 0.0502, 0.2868, 0.1126], ["F", "8f", 0.2407, 0.4288, 0.4067]], "relaxed_in": "r²SCAN", "starting_structure": "a calculated one from the Alexandria database"}, "ground_state": {"method": "r²SCAN", "program": "dft", "energy_above_hull_meV_per_atom": 151, "magnetic_order": "none"}, "notes_on_the_results": {"notes": ["A strain of about 1% moves atoms by up to 0.22 Å, too far for the stresses to be taken as linear in it, so there are no reliable elastic constants. The crystal is very soft along that motion, or unstable. Atoms of the site F1, counting that element's sites in the structure's order, move furthest, one of them roughly along [201], under the strain ε₂ = −1%, ε₄ = +1.5% (x along a and y in the plane of a and b).", "A linear fit to the stresses all the same gives, in GPa, C₁₁ = 33.7, C₁₂ = 0.9, C₁₃ = 19.7, C₂₂ = 28.6, C₂₃ = 14.1, C₃₃ = 72.4, C₄₄ = −0.7, C₅₅ = 26.3, C₆₆ = 0.1, C₁₅ = 20.8, C₂₅ = −6.3, C₃₅ = −10.5, C₄₆ = 3.2 (atoms relaxed under strains of about 1%, x along a and y in the plane of a and b). By those the crystal would be mechanically unstable, but such a fit can't show that it is. These numbers may be far off, and don't count as results."]}, "run_times": {"this_property": ["r²SCAN relaxation in a fixed cell for the elastic constants, 8 runs (14 atoms, 64 k-points): from 10 s (4 steps) to 27 s (8 steps) on 16 vCPUs (AMD EPYC), summing to 2.6 min."]}}